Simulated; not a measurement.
{"property": "migration barrier of a dopant or an impurity", "host": "Y3Al5O12", "host_structure": "garnet", "guest": "Hf", "defect": "interstitial Hf", "charge": 4, "unpaired_electrons": 0, "choice_of_charge": "A rough first look in r²SCAN tried the charges +4, +3 and +2. This one was taken as the lowest of those over part of the gap. It needn't be the stable one at a given Fermi level.", "definition": "The highest point of the lowest path that was found on which the guest can travel without end in at least one direction, counted from the defect's lowest form (a form is a relaxed local minimum), at a fixed charge and spin. As for diffusion in equilibrium, the path needn't pass through that form, though a guest that starts there has to get out of it first. The guest may take a host atom's site while that atom stays beside it (within 3.3 Å for the lowest form, unless the path has a lower one, and about 4.7 Å on the way, or 0.3 Å more in the larger cell). It leaves out the energy to form the defect, and any trapping at others.", "method": "Plane-wave PAW DFT in our DFT code, on the host's r²SCAN lattice, with the supercell fixed and all atoms free. Forms were relaxed from many starts and joined by climbing-image elastic bands, in r²SCAN at 420 eV, in 80 sites with one mean-value k-point. The search then went on from its low forms and hops in 320 sites with the Γ point. In all it took 342 relaxations and 260 bands in r²SCAN. r²SCAN's barrier is from single points on the deciding structures, at 520 eV with one mean-value k-point. HSE06's adds to each of those the change from r²SCAN to HSE06 in the 80-site cell, where both relaxed the forms and the bands. HSE06 had no search of its own. The barrier has no spin polarisation. Single points at 420 eV, with the searches' k-points, then tested the lowest form and the highest saddle against r²SCAN's triplet and, if that lay under 2.5 eV above, against a start with opposite spins. Warnings about magnetism can come from those. A charged cell has a uniform background, and no correction, which would nearly cancel in a barrier. There is no zero-point, thermal, spin–orbit or added dispersion term.", "known_errors": "Against measured barriers of interstitials, r²SCAN missed 13 in covalent semiconductors, mostly silicon, by 0.11 eV on average (at worst 0.75 too low); 5 of H, Li and He in TiO₂, SnO₂ and In₂O₃ by 0.42 eV on average (at worst 1.15 too low); and 10 loosely measured ones, most in nitrides, by 0.43 eV on average (at worst 1.15 too low). HSE06 did about as well. None was of a halogen or in HfO₂, ZrO₂ or Al₂O₃, and a measured barrier can include trapping or be along a harder direction. The search can miss a lower form or path. A second one, with other random starts and twice the effort, moved 3 of 97 barriers by over 0.1 eV. VASP, on the same structures, came within 0.02 eV of 18 r²SCAN barriers of closed-shell defects in hosts with a gap, on average, and 0.11 at worst.", "doubts": ["Some of these results are doubtful; see the notes after them."], "migration_barrier_eV": {"r2SCAN": 1.98, "HSE06": 2.0}, "r2SCAN_barrier_is_for_travel": "in all three dimensions", "directions": {"about": "These are r²SCAN's as relaxed, and those by extent count from form A. Directions and planes are in the conventional cell, and stand for their equivalents, which together may span more dimensions than one path does. All but the lowest had a lighter search, and so are upper bounds.", "r2SCAN_barriers_by_extent_of_travel_eV": {"in all three dimensions": 1.98}, "if_it_never_rests_on_a_host_site": {"r2SCAN_barrier_eV": 1.07, "from_a_form_whose_r2SCAN_energy_is_eV": 0.91, "which_is": "Hf between the sites. Nearest to the guest are 2 O at 1.93 Å and 4 O at 2.14 to 2.20 Å."}}, "path": {"about": "Structures and energies here are r²SCAN's as relaxed, before the final single points, and energies count from form A. A letter stands for all of a form's copies by symmetry, and a hop may be taken either way. Up to five of the lowest forms are listed, with those on the path. Other atoms than those named may lie well off their sites.", "forms": {"A": {"r2SCAN_energy_eV": 0.0, "is": "Hf on a site of Al, with a displaced Al atom 3.0 Å from it. Nearest to the guest are 6 O at 2.00 to 2.16 Å."}, "B": {"r2SCAN_energy_eV": 0.22, "is": "Hf on a site of Al, with a displaced Al atom 3.0 Å from it. Nearest to the guest are 6 O at 2.01 to 2.16 Å."}, "C": {"r2SCAN_energy_eV": 0.56, "is": "Hf on a site of Al, with a displaced Al atom 3.2 Å from it. Nearest to the guest are 6 O at 1.98 to 2.14 Å."}, "D": {"r2SCAN_energy_eV": 0.67, "is": "Hf on a site of Al, with a displaced Al atom 3.0 Å from it. Nearest to the guest are 5 O at 1.97 to 2.09 Å and 1 O at 2.31 Å."}, "E": {"r2SCAN_energy_eV": 0.83, "is": "Hf on a site of Al, with a displaced Al atom 3.0 Å from it. Nearest to the guest are 6 O at 2.00 to 2.21 Å."}, "F": {"r2SCAN_energy_eV": 0.91, "is": "Hf between the sites. Nearest to the guest are 2 O at 1.93 Å and 4 O at 2.14 to 2.20 Å."}, "G": {"r2SCAN_energy_eV": 1.47, "is": "Hf between the sites. Nearest to the guest are 6 O at 1.93 to 2.23 Å."}, "H": {"r2SCAN_energy_eV": 1.53, "is": "Hf between the sites, with a displaced Al atom 2.8 Å from it. Nearest to the guest are 2 O at 1.92 to 1.96 Å and 4 O at 2.16 to 2.29 Å."}, "I": {"r2SCAN_energy_eV": 1.55, "is": "Hf between the sites. Nearest to the guest are 6 O at 1.93 to 2.27 Å."}, "J": {"r2SCAN_energy_eV": 1.56, "is": "Hf between the sites, with a displaced Al atom 3.0 Å from it. Nearest to the guest are 5 O at 1.89 to 2.19 Å."}, "K": {"r2SCAN_energy_eV": 1.65, "is": "Hf between the sites, with a displaced Al atom 2.9 Å from it. Nearest to the guest are 4 O at 1.89 to 2.05 Å and 1 O at 2.27 Å."}}, "hops": [{"hop": 1, "between": ["I", "F"], "largest_moves": "Al by 1.4 Å", "r2SCAN_energies_along_it_eV": [1.55, 1.86, 1.35, 0.91, 0.91]}, {"hop": 2, "between": ["I", "J"], "largest_moves": "Al by 0.9 Å and Hf by 0.5 Å", "r2SCAN_energies_along_it_eV": [1.55, 1.64, 1.79, 1.65, 1.56]}, {"hop": 3, "between": ["J", "H"], "largest_moves": "O by 0.7 Å", "r2SCAN_energies_along_it_eV": [1.56, 1.6, 1.63, 1.62, 1.53]}, {"hop": 4, "between": ["H", "K"], "largest_moves": "Hf by 1.5 Å", "r2SCAN_energies_along_it_eV": [1.53, 1.78, 1.98, 1.88, 1.74, 1.65], "is_the_highest": true}, {"hop": 5, "between": ["K", "G"], "largest_moves": "Al by 0.9 Å and Hf by 0.4 Å", "r2SCAN_energies_along_it_eV": [1.65, 1.79, 1.68, 1.53, 1.47]}, {"hop": 6, "between": ["F", "G"], "largest_moves": "Al by 0.8 Å", "r2SCAN_energies_along_it_eV": [0.91, 0.99, 1.33, 1.56, 1.47]}], "a_sequence_of_hops_that_repeats": [1, 2, 3, 4, 5, 6, 1, 2, 3, 4, 5, 6], "at_the_highest_saddle": "Nearest to the guest are 4 O at 1.92 to 2.06 Å and 2 O at 2.33 to 2.39 Å.", "r2SCAN_top_of_the_lowest_path_found_that_passes_through_A_as_relaxed_eV": 2.7}, "r2SCAN_as_relaxed_by_sites_in_the_supercell_eV": {"80": 2.29, "320": 1.98, "80, for the larger cell's form and saddle": 2.12}, "structures": {"about": "The cells are the host's r²SCAN ones. The atoms are those within 4.5 Å of the guest, in Å from it, as r²SCAN relaxed them. The saddle needn't lie beside the lowest form.", "space_group": "Ia-3d (230)", "conventional_cell_ang": [[12.009, 0.0, 0.0], [0.0, 12.009, 0.0], [0.0, 0.0, 12.009]], "supercell_ang": [[12.009, 12.009, 0.0], [12.009, -12.009, 0.0], [-12.009, 0.0, -12.009]], "lowest_form": ["Hf 0.00 0.00 0.00", "O 1.87 0.64 0.30", "O -0.76 0.35 1.82", "O 0.25 -1.93 0.57", "O -0.43 1.89 -0.72", "O -1.88 -0.59 -0.74", "O 0.48 -0.49 -2.05", "Al -1.32 -1.13 -2.50", "Al 3.03 -0.04 1.49", "Al -0.09 1.51 3.02", "Al 1.43 -3.12 -0.08", "Y -0.12 -1.56 3.06", "Y 3.10 0.08 -1.53", "Y 1.45 3.14 -0.07", "Al -1.61 3.07 -0.05", "Y -3.20 -0.03 1.49", "Y -0.09 1.67 -3.13", "Y -1.62 -3.25 0.02", "Al -3.27 0.20 -1.59", "O 2.29 -1.22 2.55", "O 1.12 2.59 2.31", "O 2.53 -2.44 -1.28", "O -2.70 2.36 1.14", "O -2.44 1.27 -2.71", "O -1.36 -2.82 -2.35", "Al 1.03 -1.13 -3.72", "O -0.71 -0.48 -4.12", "O 0.52 0.34 4.18", "O 4.18 -0.65 0.31", "O 2.26 1.28 -3.40", "O 3.29 2.42 -1.28", "O -0.45 4.24 0.56", "O -3.44 -2.37 1.13", "O -2.50 -1.24 3.32", "O -1.32 -3.42 2.36", "O 0.29 -4.31 -0.66", "O 1.12 3.44 -2.46", "O -4.36 0.64 -0.37", "O -3.31 -1.16 -2.72"], "highest_saddle": ["Hf 0.00 0.00 0.00", "O -0.13 1.73 0.84", "O 0.36 -1.35 -1.37", "O 1.41 -0.84 1.20", "O -1.84 -0.92 0.15", "O 2.15 0.45 -0.78", "O -1.38 1.18 -1.56", "Al 2.17 -1.57 -0.69", "Al -2.59 0.09 -1.05", "Al 0.48 -1.46 2.60", "O -0.58 -0.10 2.96", "Y 2.19 2.01 1.06", "Y -0.98 -3.00 -0.59", "O -0.63 -2.61 1.89", "Al -0.93 1.81 2.57", "Al 1.97 1.72 -2.03", "O 0.79 1.07 -3.17", "O 1.45 2.99 -0.93", "Y -0.96 3.28 -0.54", "O 1.49 -3.21 -0.18", "O -2.68 1.13 2.08", "Y -2.48 -1.36 2.54", "O 0.87 2.39 2.95", "Y 0.56 -1.42 -3.62", "O 2.51 -2.02 -2.40", "Al -0.96 1.66 -3.55", "O 3.82 -1.64 0.05", "O -1.37 -2.64 -2.94", "O -4.16 0.48 -0.29", "O -3.46 -0.89 -2.21", "O -1.37 3.55 1.94", "O -1.36 -0.15 -4.08", "Al -3.88 1.77 0.99", "O 3.23 1.04 2.83", "O -3.36 2.96 -0.21"]}, "notes_on_the_results": {"doubts": ["r²SCAN's barrier changed by -0.31 eV from the smaller supercell to the larger, so it may not be converged in the cell's size.", "In r²SCAN a form with the displaced host atom further from the guest, or the host further rearranged, lies up to 0.2 eV below the lowest compact form. It isn't the zero here, so the barrier may be too low by that much, or the defect may break up before it travels."]}, "warnings_in_any_run_including_those_set_aside": {"cutoff_below_recommended": "The cutoff of 420 eV is below the recommended 500 eV.", "changed_orbitals": "An atom's p, d or f electrons moved to other orbitals or atoms between two SCF runs.", "changed_spin": "The magnetic moment of an atom or the cell changed by 0.1 Bohr magnetons between two SCF runs.", "neb_end_point": "The first end point is at least 0.022 eV higher than another geometry on the same side of the energy maximum, so the barrier from this end point is underestimated.", "lost_moment": "An atom or the cell lost its initial magnetic moment."}, "run_times": ["a first look at one charge, with several r²SCAN relaxations side by side, in our DFT code (81 atoms): 260 s on 16 vCPUs (AMD EPYC).", "a stretch of the search, which is many r²SCAN relaxations and elastic bands, in our DFT code, 6 runs (81 to 321 atoms): 1,186 to 6,226 s each on 16 vCPUs (AMD EPYC).", "r²SCAN single point, in our DFT code, 2 runs (81 atoms): 15 to 17 s each on 16 vCPUs (AMD EPYC).", "r²SCAN single point, at the higher cutoff and on the finer mesh, in our DFT code, 4 runs (321 atoms): 82 to 97 s each on 16 vCPUs (AMD EPYC).", "relaxations in r²SCAN and then in HSE06, in our DFT code (81 atoms): 59 s on 16 vCPUs (AMD EPYC).", "elastic bands in r²SCAN and then in HSE06, with their ends' relaxations, in our DFT code, 3 runs (81 atoms): 214 to 242 s each on 16 vCPUs (AMD EPYC).", "HSE06 single point, in our DFT code (81 atoms): 34 s on 16 vCPUs (AMD EPYC).", "r²SCAN single points that test a closed shell against spin-polarised states, in our DFT code, 3 runs (81 to 321 atoms): 42 to 179 s each on 16 vCPUs (AMD EPYC)."]}